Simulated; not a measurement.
{"property": "migration barrier of a dopant or an impurity", "host": "HfO2", "host_structure": "polar orthorhombic", "guest": "F", "defect": "interstitial F", "charge": 1, "unpaired_electrons": 0, "choice_of_charge": "A rough first look in r²SCAN tried the charges +1 and −1. This one was taken as the lowest of those over part of the gap. It needn't be the stable one at a given Fermi level.", "definition": "The highest point of the lowest path that was found on which the guest can travel without end in at least one direction, counted from the defect's lowest form (a form is a relaxed local minimum), at a fixed charge and spin. As for diffusion in equilibrium, the path needn't pass through that form, though a guest that starts there has to get out of it first. The guest may take a host atom's site while that atom stays beside it (within 3.3 Å for the lowest form, unless the path has a lower one, and about 4.7 Å on the way, or 0.3 Å more in the larger cell). It leaves out the energy to form the defect, and any trapping at others.", "method": "Plane-wave PAW DFT in our DFT code, on the host's r²SCAN lattice, with the supercell fixed and all atoms free. Forms were relaxed from many starts and joined by climbing-image elastic bands, in r²SCAN at 420 eV, in 96 sites with one mean-value k-point. The search then went on from its low forms and hops in 288 sites with the Γ point. In all it took 282 relaxations and 252 bands in r²SCAN. r²SCAN's barrier is from single points on the deciding structures, at 520 eV with one mean-value k-point. HSE06's adds to each of those the change from r²SCAN to HSE06 in the 96-site cell, where both relaxed the forms and the bands. HSE06 had no search of its own. The barrier has no spin polarisation. Single points at 420 eV, with the searches' k-points, then tested the lowest form and the highest saddle against r²SCAN's triplet and, if that lay under 2.5 eV above, against a start with opposite spins. Warnings about magnetism can come from those. A charged cell has a uniform background, and no correction, which would nearly cancel in a barrier. There is no zero-point, thermal, spin–orbit or added dispersion term.", "known_errors": "Against measured barriers of interstitials, r²SCAN missed 13 in covalent semiconductors, mostly silicon, by 0.11 eV on average (at worst 0.75 too low); 5 of H, Li and He in TiO₂, SnO₂ and In₂O₃ by 0.42 eV on average (at worst 1.15 too low); and 10 loosely measured ones, most in nitrides, by 0.43 eV on average (at worst 1.15 too low). HSE06 did about as well. None was of a halogen or in HfO₂, ZrO₂ or Al₂O₃, and a measured barrier can include trapping or be along a harder direction. The search can miss a lower form or path. A second one, with other random starts and twice the effort, moved 3 of 97 barriers by over 0.1 eV. VASP, on the same structures, came within 0.02 eV of 18 r²SCAN barriers of closed-shell defects in hosts with a gap, on average, and 0.11 at worst.", "doubts": ["Some of these results are doubtful; see the notes after them."], "migration_barrier_eV": {"r2SCAN": null, "HSE06": null}, "why_null": {"r2SCAN": "In r²SCAN, at the saddle, holes have spread into the host's valence band, so the defect doesn't hold this charge there.", "HSE06": "In r²SCAN, at the saddle, holes have spread into the host's valence band, so the defect doesn't hold this charge there."}, "path": {"about": "Structures and energies here are r²SCAN's as relaxed, before the final single points, and energies count from form A. A letter stands for all of a form's copies by symmetry, and a hop may be taken either way. Up to five of the lowest forms are listed, with those on the path. Other atoms than those named may lie well off their sites.", "forms": {"A": {"r2SCAN_energy_eV": 0.0, "is": "F on a site of O, with a displaced O atom 2.4 Å from it. Nearest to the guest are 3 Hf at 2.17 to 2.35 Å and 4 O at 2.43 to 2.70 Å."}, "B": {"r2SCAN_energy_eV": 0.04, "is": "F on a site of O, with a displaced O atom 2.4 Å from it. Nearest to the guest are 3 Hf at 2.13 to 2.42 Å and 4 O at 2.39 to 2.66 Å."}, "C": {"r2SCAN_energy_eV": 0.06, "is": "F on a site of O, with a displaced O atom 2.5 Å from it. Nearest to the guest are 3 Hf at 2.15 to 2.38 Å and 3 O at 2.50 to 2.67 Å."}, "D": {"r2SCAN_energy_eV": 0.07, "is": "F on a site of O, with a displaced O atom 2.4 Å from it. Nearest to the guest are 3 Hf at 2.15 to 2.33 Å and 4 O at 2.41 to 2.68 Å."}, "E": {"r2SCAN_energy_eV": 0.13, "is": "F on a site of O, with a displaced O atom 2.5 Å from it. Nearest to the guest are 3 Hf at 2.12 to 2.35 Å and 3 O at 2.49 to 2.63 Å."}, "F": {"r2SCAN_energy_eV": 0.29, "is": "F on a site of O, with a displaced O atom 2.7 Å from it. Nearest to the guest are 3 Hf at 2.12 to 2.36 Å and 2 O at 2.50 to 2.62 Å."}}, "hops": [{"hop": 1, "between": ["A", "C"], "largest_moves": "F by 2.6 Å, O by 2.3 Å and O by 2.3 Å", "r2SCAN_energies_along_it_eV": [0.0, 0.32, 0.4, 1.43, 2.34, 2.15, 1.18, 0.31, 0.31, 0.06], "is_the_highest": true}, {"hop": 2, "between": ["F", "C"], "largest_moves": "O by 1.8 Å", "r2SCAN_energies_along_it_eV": [0.29, 0.41, 0.54, 0.68, 0.91, 0.06]}, {"hop": 3, "between": ["D", "F"], "largest_moves": "O by 1.7 Å", "r2SCAN_energies_along_it_eV": [0.07, 0.5, 1.13, 0.55, 0.29]}, {"hop": 4, "between": ["A", "D"], "largest_moves": "O by 2.6 Å", "r2SCAN_energies_along_it_eV": [0.0, 0.37, 0.72, 0.97, 1.79, 1.35, 1.14, 1.16, 0.41, 0.07]}], "a_sequence_of_hops_that_repeats": [1, 2, 3, 4], "at_the_highest_saddle": "Nearest to the guest are 2 Hf at 2.12 to 2.19 Å, 6 O at 2.23 to 2.57 Å and 1 Hf at 2.44 Å."}, "r2SCAN_as_relaxed_by_sites_in_the_supercell_eV": {"96": 1.99, "288": 2.34, "96, for the larger cell's form and saddle": 2.49}, "structures": {"about": "The cells are the host's r²SCAN ones. The atoms are those within 4.5 Å of the guest, in Å from it, as r²SCAN relaxed them. The saddle needn't lie beside the lowest form.", "space_group": "Pca2_1 (29)", "conventional_cell_ang": [[5.246, 0.0, 0.0], [0.0, 5.03, 0.0], [0.0, 0.0, 5.059]], "supercell_ang": [[10.493, 0.0, 10.118], [10.493, 0.0, -10.118], [0.0, 15.091, -10.118]], "lowest_form": ["F 0.00 0.00 0.00", "Hf -0.83 -1.78 0.94", "Hf -0.52 1.08 -1.82", "Hf 1.93 1.14 0.71", "O 1.35 -0.42 1.98", "O 0.75 2.34 -0.48", "O -2.52 -0.70 0.17", "O 1.25 0.04 -2.39", "O -1.84 1.96 -0.42", "O 0.74 -2.60 -0.37", "O 2.71 -0.59 -0.01", "O -1.35 -0.67 -2.40", "O -1.32 -0.68 2.68", "O 0.56 2.20 2.07", "Hf 2.14 -1.67 -1.71", "Hf -0.83 3.33 0.86", "O 1.21 0.02 3.36", "O 0.52 -2.79 2.17", "O -2.09 1.99 2.13", "O -1.87 -3.07 -0.39", "Hf -0.62 1.05 3.46", "Hf -3.45 0.99 0.85", "Hf -3.09 -1.68 -1.66", "O 0.57 2.41 -3.00", "O 0.56 -2.65 -2.93", "O 3.43 2.05 -0.45", "O -2.06 1.99 -2.97", "O -2.07 -3.04 2.12", "O 3.18 1.95 2.09", "Hf 2.15 3.39 -1.72", "Hf -0.48 -4.03 -1.67", "Hf 2.19 -1.80 3.47"], "highest_saddle": ["F 0.00 0.00 0.00", "Hf -0.08 0.62 2.03", "Hf 0.18 -2.08 -0.67", "O -0.93 -0.78 -1.87", "O 0.74 -1.23 1.91", "O 1.56 1.67 0.73", "O -1.93 -0.30 1.41", "Hf -2.31 0.61 -0.50", "O -1.16 2.08 0.73", "O 1.96 -1.07 -1.28", "O 1.30 1.57 -1.85", "O -1.28 1.89 -1.82", "Hf 2.86 0.63 -0.57", "Hf 0.28 2.94 -0.55", "Hf -0.10 0.61 -3.19", "O -1.14 -2.97 0.68", "O -3.26 -1.06 -1.15", "O 3.37 -0.37 1.26", "O 1.49 -3.35 0.67", "O 1.34 1.59 3.25", "Hf 2.59 -2.09 2.02", "O -1.34 -3.19 -1.82", "Hf -2.72 -2.06 1.98", "O -0.58 -0.30 3.94", "O -1.29 2.00 3.24", "O 1.28 -3.42 -1.86", "O -3.75 1.58 0.68", "O 0.86 -1.03 -3.92", "O 0.81 3.98 1.26", "Hf -2.56 -1.93 -2.99", "Hf 2.58 2.99 1.98", "Hf -2.69 2.97 1.96", "O -1.83 -0.37 -4.06"]}, "notes_on_the_results": {"doubts": ["r²SCAN's barrier changed by +0.35 eV from the smaller supercell to the larger, so it may not be converged in the cell's size.", "The r²SCAN search in 96 sites also met a path whose top is at only about 1.7 eV. It isn't counted, since it has a dip that relaxes to a form in which the displaced host atom is further from the guest, or the host further rearranged. The real barrier could be that low.", "At the highest saddle the closed shell isn't the lowest electronic state. With opposite spins free to part, and no net moment, a single point is lower in r²SCAN by 0.07 eV; in HSE06, on r²SCAN's structure in the smaller cell, by 0.79 eV. In r²SCAN a state with two unpaired electrons is 0.07 eV lower than the closed shell. The barrier as calculated is the closed shell's, and so may be too high, though another hop, which wasn't tested, could limit its fall."]}, "warnings_in_any_run_including_those_set_aside": {"cutoff_below_recommended": "The cutoff of 420 eV is below the recommended 500 eV.", "changed_orbitals": "An atom's p, d or f electrons moved to other orbitals or atoms between two SCF runs.", "barrier_in_doubt": "The path is highest at an end point, so it has no barrier, to the accuracy of force_tolerance.", "neb_end_point": "The first end point is at least 1.800 eV higher than another geometry on the same side of the energy maximum, so the barrier from this end point is underestimated.", "lost_moment": "An atom or the cell lost its initial magnetic moment.", "changed_order": "The magnetic order differs from the initial order or from that of an earlier SCF run.", "gap_may_close": "The band gap may be spurious or overestimated because this calculation uses exact exchange with too few k-points."}, "run_times": ["a first look at one charge, with several r²SCAN relaxations side by side, in our DFT code (97 atoms): 558 s on 16 vCPUs (AMD EPYC).", "a stretch of the search, which is many r²SCAN relaxations and elastic bands, in our DFT code, 15 runs (97 to 289 atoms): 2,616 to 8,018 s each on 16 vCPUs (AMD EPYC).", "r²SCAN single point, in our DFT code, 3 runs (97 atoms): 32 to 36 s each on 16 vCPUs (AMD EPYC).", "r²SCAN single point, at the higher cutoff and on the finer mesh, in our DFT code, 4 runs (289 atoms): 191 to 304 s each on 16 vCPUs (AMD EPYC).", "relaxations in r²SCAN and then in HSE06, in our DFT code, 3 runs (97 atoms): 152 to 177 s each on 16 vCPUs (AMD EPYC).", "elastic bands in r²SCAN and then in HSE06, with their ends' relaxations, in our DFT code (97 atoms): 2,512 s on 16 vCPUs (AMD EPYC).", "HSE06 single point, in our DFT code (97 atoms): 115 s on 16 vCPUs (AMD EPYC).", "r²SCAN single points that test a closed shell against spin-polarised states, in our DFT code (289 atoms): 421 s on 16 vCPUs (AMD EPYC).", "r²SCAN and HSE06 single points that test a closed shell against spin-polarised states, in our DFT code, 2 runs (97 atoms): 382 to 589 s each on 16 vCPUs (AMD EPYC)."]}